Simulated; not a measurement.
{"property": "XPS core-level shifts at a defect", "host": "Hf₀.₅Zr₀.₅O₂ in hafnia's polar orthorhombic form, with Hf and Zr in alternate (001) planes", "formula": "HfZrO4", "space_group": "Pc", "defect": "Mg on a site of Hf next to an interstitial H", "symbol": "Mg_Hf–H_i(-1)", "charge": -1, "series": ["Core-level shifts of Mg in Hf₀.₅Zr₀.₅O₂ in hafnia's polar orthorhombic form, with Hf and Zr in alternate (001) planes", "Core-level shifts of the host's atoms around a guest on a site of Hf next to an interstitial H in Hf₀.₅Zr₀.₅O₂ in hafnia's polar orthorhombic form, with Hf and Zr in alternate (001) planes"], "method": "Every value is calculated by DFT, and not measured, in the plane-wave PAW program VASP 6.6.1. The cell has 144 sites, on a lattice from r²SCAN in our DFT code, with one mean-value k-point, a cutoff of 410 eV and the PAW files H, Hf_sv_GW, Mg_GW, O and Zr_sv. The start is the lowest state of this charge in an earlier search of many sites, shapes and spins, in r²SCAN and HSE06. Its relaxation is in the meta-GGA r²SCAN, as a closed shell. That state's bonds, charges and core levels are used to choose at most three atoms, within 5.5 Å of the defect. On that structure, r²SCAN, the screened hybrid HSE06 and the GGA PBEsol give each one's binding energy as the difference of two total energies (ΔSCF), without and with a whole core hole. Its electron leaves the cell, the valence electrons relax, and the atoms and the other core electrons are held. The hole has no spin, and there is no spin–orbit coupling. Such an energy holds a constant of the PAW file, so only its shift is given, from a reference in the same supercell. Our own code aligns each cell with the perfect one by its far atoms' core levels, and takes out the potential of a charged defect's images, as Kumagai and Oba's point charges (Phys. Rev. B 89, 195205) in the crystal's calculated static permittivity. Bader charges are from critic2, with the smooth valence density summed in the whole density's basins, so they can differ from all-electron ones. The warm-ups start from neutral atoms' density, which in a charged cell draws a harmless warning from VASP's mixer (BRMIX).", "definitions": "A positive shift is to a higher binding energy. It's that between two peaks of one sample, with one Fermi level, in the limit of few defects. A defect that moves the Fermi level also moves all the peaks together, which isn't counted. A charged defect's own potential is counted, with no screening by free carriers or by a nearby defect of the other sign. The initial-state part is from the Kohn–Sham core level in the ground state, and the screening part is the rest, which is negative where the electrons screen the hole better than at the reference. The final state is the one that an SCF with a closed shell reached, and there are no satellites, widths or intensities. Few atoms lie beside a dilute defect, so a shift doesn't show that its peak could be seen. A small v is a vacancy.", "lab_check": "This method missed its lab check, whose mark was a mean miss of 25%. On 36 shifts of a host's atom with one or two known bonds changed, r²SCAN's mean miss was 0.63 eV, or 56% of the measured shifts' mean size (59% in HSE06 and 52% in PBEsol). Of the 34 that were measured at 0.3 eV or more, it gave 33 the right sign and 1 almost no shift, but it gave the smaller shift of Si–H in silicon the wrong sign. All are lines of O, C, Si, Ge or As, so no metal's line was checked, and none was measured at a lone defect in a bulk crystal. They are of the same bond at a surface, at an interface or in a film, where its strain, screening and charge differ. Our shift was too large in 13 of the 14 where our defect was charged (mostly O–H), and too small in 15 of the 22 where it was neutral. On 6 shifts between two forms of a guest, mostly in heavily doped or implanted samples, r²SCAN's mean miss was 2.55 eV (89%), with every sign right. Most of that miss is from two shifts in SiO₂ between forms of opposite charge, which it made about 2.5 times too large.", "known_error": "In our tests in r²SCAN, a cell about twice as large moved 35 shifts at 16 charged defects by a mean 0.02 eV (1.5% of their mean size) and at most 0.08, and 12 shifts at 6 neutral ones by a mean 0.04 eV (6%) and at most 0.15, at a deep defect in silicon. A cutoff of 600 eV with harder PAW files for the light elements moved 20 shifts by a mean 0.01 eV (0.7%). Like atoms' core levels in the perfect cells differ by up to 0.04 eV, and mostly by under 0.01, so a shift of under 0.1 eV means little. Searching 61 defects again, with three times the random moves, found a lower state at 7 of their 183 stable charges (4%).", "notes": ["H has no core level.", "In our test on one pair of gas molecules, the frozen core of this PAW file for Mg made the Mg 2p shift 13% larger than all-electron ΔSCF's in PySCF."], "lines": [{"line": "Mg 2p", "atom": "Mg2", "which": "the defect's own Mg", "neighbours_in_r²SCAN": "7 O at 2.06 to 2.43 Å", "Bader_charge_in_r²SCAN_e": 1.71, "against": "the line of Mg_Hf(-2) in the same crystal", "shift_eV": {"r²SCAN": 0.2, "HSE06": 0.21, "PBEsol": 0.18}, "agreement_between_methods": "The three methods agree on the sign. They span 0.03 eV, or 15% of their mean size.", "parts_in_r²SCAN_eV": {"initial_state": 0.21, "screening": -0.01}, "alignment_and_images_included_in_r²SCAN_eV": 0.16, "reference_sites_in_r²SCAN": [{"neighbours": "7 O at 2.06 to 2.52 Å", "Bader_charge_e": 1.71}]}, {"line": "O 1s", "atom": "O3", "which": "an O that is bonded to H, and is on or near a site of its own, 1.0 Å from the nearest part of the defect", "neighbours_in_r²SCAN": "1 H at 0.97 Å, 1 Mg at 2.13 Å, 1 Hf at 2.24 Å and 1 Zr at 2.31 Å", "Bader_charge_in_r²SCAN_e": -1.38, "against": "the line of O on the same kind of site in the perfect crystal", "shift_eV": {"r²SCAN": 1.73, "HSE06": 1.72, "PBEsol": 1.56}, "shift_from_the_mean_line_of_all_its_sites_eV": {"r²SCAN": 1.51, "HSE06": 1.48, "PBEsol": 1.33}, "agreement_between_methods": "The three methods agree on the sign. They span 0.17 eV, or 10% of their mean size.", "parts_in_r²SCAN_eV": {"initial_state": 0.96, "screening": 0.77}, "alignment_and_images_included_in_r²SCAN_eV": -0.22, "reference_sites_in_r²SCAN": [{"share": 0.25, "neighbours": "2 Hf at 2.12 to 2.24 Å and 2 Zr at 2.15 to 2.26 Å", "Bader_charge_e": -1.34, "shift_from_the_mean_eV": 0.21}, {"share": 0.25, "neighbours": "2 Hf at 2.13 to 2.25 Å and 2 Zr at 2.13 to 2.26 Å", "Bader_charge_e": -1.34, "shift_from_the_mean_eV": 0.23}, {"is_this_atom's": true, "share": 0.25, "neighbours": "2 Hf at 2.04 to 2.13 Å and 1 Zr at 2.17 Å", "Bader_charge_e": -1.32, "shift_from_the_mean_eV": -0.22}, {"share": 0.25, "neighbours": "2 Zr at 2.04 to 2.16 Å and 1 Hf at 2.13 Å", "Bader_charge_e": -1.32, "shift_from_the_mean_eV": -0.22}]}, {"line": "O 1s", "atom": "O7", "which": "of the O at and around the defect, the one with the largest negative initial-state shift, which is on or near a site of its own, 2.2 Å from the nearest part of the defect", "neighbours_in_r²SCAN": "2 Zr at 2.08 to 2.21 Å, 1 Hf at 2.16 Å and 1 Mg at 2.16 Å", "Bader_charge_in_r²SCAN_e": -1.38, "against": "the line of O on the same kind of site in the perfect crystal", "shift_eV": {"r²SCAN": -0.58, "HSE06": -0.61, "PBEsol": -0.57}, "shift_from_the_mean_line_of_all_its_sites_eV": {"r²SCAN": -0.35, "HSE06": -0.37, "PBEsol": -0.34}, "agreement_between_methods": "The three methods agree on the sign. They span 0.04 eV, or 7% of their mean size.", "parts_in_r²SCAN_eV": {"initial_state": -0.62, "screening": 0.04}, "alignment_and_images_included_in_r²SCAN_eV": -0.21, "reference_sites_in_r²SCAN": [{"share": 0.25, "neighbours": "2 Hf at 2.12 to 2.24 Å and 2 Zr at 2.15 to 2.26 Å", "Bader_charge_e": -1.34, "shift_from_the_mean_eV": 0.21}, {"is_this_atom's": true, "share": 0.25, "neighbours": "2 Hf at 2.13 to 2.25 Å and 2 Zr at 2.13 to 2.26 Å", "Bader_charge_e": -1.34, "shift_from_the_mean_eV": 0.23}, {"share": 0.25, "neighbours": "2 Hf at 2.04 to 2.13 Å and 1 Zr at 2.17 Å", "Bader_charge_e": -1.32, "shift_from_the_mean_eV": -0.22}, {"share": 0.25, "neighbours": "2 Zr at 2.04 to 2.16 Å and 1 Hf at 2.13 Å", "Bader_charge_e": -1.32, "shift_from_the_mean_eV": -0.22}]}], "structure_in_r²SCAN": {"shape": "One H lies between the sites, with 1 O at 0.97 Å. One Mg lies on a 7-fold site of Hf, with 7 O at 2.06 to 2.43 Å and 1 H at 2.20 Å. Those two atoms are 2.20 Å apart.", "largest_force_eV_per_Å": 0.03, "triplet_above_the_closed_shell_at_this_structure_and_k_point_eV": 4.61, "nearest_and_most_shifted_atoms": {"columns": "atom, x, y and z (Å from the defect's middle), Bader charge (e), and initial-state shift (eV; Hf 4f, Mg 2p, O 1s and Zr 3d) from its own site in the perfect crystal, or for one of the defect's own atoms from its reference", "rows": ["H1 -0.037 -1.082 -0.196 +0.62 –", "Mg2 0.037 1.082 0.196 +1.71 +0.21", "O3 -0.854 -0.700 -0.561 -1.38 +0.96", "O4 1.707 -0.101 -0.643 -1.34 -0.45", "O5 -1.439 1.955 1.340 -1.36 -0.57", "O6 1.237 2.365 1.386 -1.36 -0.49", "O7 1.076 2.374 -1.183 -1.38 -0.62", "O8 0.498 -0.050 1.982 -1.34 -0.52", "O9 0.985 -2.725 -1.184 -1.35 -0.04", "O10 -1.680 2.020 -1.238 -1.33 -0.51", "Zr11 -0.348 -1.770 -2.544 +2.65 -0.07", "O12 1.223 -2.722 1.329 -1.35 -0.11", "O13 -1.624 -3.062 -1.180 -1.35 -0.06", "Hf14 2.626 -1.724 0.077 +2.63 -0.26", "Hf15 -2.704 -1.766 0.119 +2.65 -0.02", "O16 -1.408 -3.105 1.341 -1.35 -0.14", "Zr17 -0.359 -1.712 2.646 +2.65 -0.33"]}, "references": {"Mg_Hf(-2)": "One Mg lies on a 7-fold site of Hf, with 7 O at 2.06 to 2.52 Å."}, "primitive_cell_Å": ["0.0000 5.0511 0.0000", "-0.0077 0.0000 5.0781", "5.2654 0.0000 -0.0080"], "supercell_matrix": [[-2, 1, -1], [1, -2, -1], [-1, -2, 1]], "nearest_image_Å": 12.5}, "run_times": ["r²SCAN relaxation in VASP, with core levels and a triplet's single point, 2 runs (144 to 145 atoms): 881 to 909 s each on 16 vCPUs (AMD EPYC, Intel Xeon).", "r²SCAN relaxation of the perfect cell in VASP, with core levels (144 atoms): 748 s on 16 vCPUs (AMD EPYC).", "r²SCAN single point in VASP, and its Bader charges in critic2, 3 runs (144 to 145 atoms): 228 to 267 s each on 16 vCPUs (AMD EPYC).", "r²SCAN single points without a core hole and with each, in VASP, from a semilocal warm-up, 3 runs (144 to 145 atoms): 659 to 1,071 s each on 16 vCPUs (AMD EPYC).", "HSE06 single point without a core hole, in VASP, from a semilocal warm-up, 3 runs (144 to 145 atoms): 1,054 to 1,480 s each on 16 vCPUs (AMD EPYC).", "HSE06 single point with a core hole, in VASP, from a semilocal warm-up, 8 runs (144 to 145 atoms): 953 to 2,092 s each on 16 vCPUs (AMD EPYC, Intel Xeon).", "PBEsol single points without a core hole and with each, in VASP, from a semilocal warm-up, 3 runs (144 to 145 atoms): 225 to 503 s each on 16 vCPUs (AMD EPYC).", "PBEsol single point without a core hole, in VASP, from a semilocal warm-up (144 atoms): 122 s on 16 vCPUs (AMD EPYC)."]}